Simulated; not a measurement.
{"material": "amorphous B₀.₆La₀.₄O₀.₉₁N₀.₃₉ on monolayer WSe₂", "family": "amorphous insulators on monolayer channels", "design": {"channel": "WSe2", "host": "B", "guest": "La", "share": 0.4, "nitrogen": 0.3}, "what": "one periodic stack of amorphous B₀.₆La₀.₄O₀.₉₁N₀.₃₉ and monolayer WSe₂, with two interfaces", "formula": "La24W12B36H8N24O58Se24", "method": "A stack is periodic, with one perfect trigonal prismatic sheet of 12 formula units between the two faces of a film of the insulator. The film was melted and quenched alone by the learned potential PET-MAD, with every mass set to 25 u, and four hydrogens on each face, which extra anions balance (two H₂O in an oxide). Restraints kept it within 21 Å, the anions apart, and each hydrogen on an anion near its face. That potential, with D3's dispersion, laid the sheet on the film and set the stack's height. Then r²SCAN+rVV10 relaxed its atoms for up to about eight steps at Γ, and r²SCAN at one other k-point lined up the sheet and the film's middle by the potentials at their atoms. The insulator's edges are medians over 6 cells of the glass alone, which PET-MAD quenched and r²SCAN relaxed. They are from PBE0 with 1/ε∞ of exact exchange, in one snapshot of PET-MAD's zero-point and 300 K vibrations. The sheet is cut from the 2H crystal, as r²SCAN+rVV10 relaxes that. Its edges are the free sheet's in HSE06, each moved as spin–orbit coupling moves r²SCAN's. The code is our DFT code, but for the crystal, the spin–orbit shifts and the glass's ε∞, which are VASP's.", "check_against_measurements": {"summary": "This method failed its check, against 20 barriers for holes by photoemission on MoS₂ and WS₂ of one or more layers. A change of insulator was 1.31 eV off (root mean square), where 0.5 was allowed and predicting no change gives 1.28. The values were 1.0 eV off, and the worst, one each of TiO₂ and ZnO, 2.5 eV. Three changes of channel on silica were 0.95 eV off, against 0.57. Six conduction edges by internal photoemission were from 0.4 eV too low to 1.4 eV too high. These figures are from before hydrogen was tethered to the anions in the melt. The channel's gap, which the barrier for electrons subtracts, is unchecked, as are the density, the permittivity and the bonds.", "properties": {}}, "caveats": ["The barriers rest on the dipoles of the film's faces, which the potential and the assumed amount of hydrogen set, and the standard errors leave that out. The potential feels no long-range field, and nothing keeps a film unpolarised. So a stack's barriers are for the film's middle, between faces whose own can differ by 2 eV. An insulator that is grown on a sheet may meet it quite differently, and its screening of the sheet's gap isn't included.", "A stack has a gap if r²SCAN gives it over 0.3 eV at its one k-point. The others are averaged in, and the mean is unsound if they are the majority.", "By our own rule, a cell is partly crystallised if its cations' strongest Bragg peak is over half a perfect crystal's. Glassy ones have 0.15 to 0.4 of it, and some lie between.", "The hybrid's gaps of these glasses can miss those of real films by about 2 eV either way. Silica's is 9.9 eV against a measured 8.9 (Afanas'ev and Stesmans, 2000).", "The quick quench leaves defects in some films, such as molecules of water, or silicon with under four anions."], "this_stack": {"electron_barrier_ev": 2.288, "hole_barrier_ev": 0.991, "r2scan_gap_at_one_k_point_ev": 1.435}, "mean_of_all_stacks": {"electron_barrier_ev": 2.305, "hole_barrier_ev": 0.961, "percent_with_a_gap": 100.0}, "partly_crystallised": false, "strongest_bragg_peak_of_the_cations": 0.162, "closest_pair_across_without_hydrogen": {"atoms": "Se–B", "angstrom": 3.29}, "hydrogens_on_no_anion": 0, "oxygens_with_two_or_more_hydrogens": 1, "quench_ps": 14.7, "structure_from_learned_potential": {"lattice_angstrom": [[11.424, 0.0, 0.0], [-5.712, 9.894, 0.0], [0.0, 0.0, 27.627]], "sites_fractional": [["W", 0.1777, 0.6748, 0.0627], ["Se", 0.8443, 0.3421, 0.0028], ["Se", 0.8434, 0.3423, 0.1235], ["W", 0.3445, 0.0096, 0.0628], ["Se", 0.0104, 0.6752, 0.003], ["Se", 0.01, 0.674, 0.1228], ["W", 0.1762, 0.1743, 0.0637], ["Se", 0.8443, 0.8421, 0.003], ["Se", 0.844, 0.8419, 0.1238], ["W", 0.3434, 0.5092, 0.0637], ["Se", 0.0102, 0.1753, 0.0037], ["Se", 0.0102, 0.1754, 0.1236], ["W", 0.5124, 0.8433, 0.0628], ["Se", 0.1774, 0.508, 0.0029], ["Se", 0.1772, 0.5095, 0.1235], ["W", 0.5108, 0.3415, 0.0632], ["Se", 0.1765, 0.0078, 0.0035], ["Se", 0.1775, 0.0079, 0.1236], ["W", 0.6781, 0.676, 0.0634], ["Se", 0.3435, 0.3419, 0.0037], ["Se", 0.3435, 0.3415, 0.1237], ["W", 0.8442, 0.0083, 0.0635], ["Se", 0.511, 0.6755, 0.0039], ["Se", 0.5109, 0.6764, 0.1235], ["W", 0.6775, 0.1759, 0.063], ["Se", 0.3447, 0.8424, 0.0026], ["Se", 0.3461, 0.8433, 0.1219], ["W", 0.8432, 0.5078, 0.0629], ["Se", 0.5109, 0.1759, 0.0027], ["Se", 0.5104, 0.1748, 0.1233], ["W", 0.0099, 0.8418, 0.0634], ["Se", 0.6769, 0.5088, 0.0029], ["Se", 0.6763, 0.5078, 0.1227], ["W", 0.0106, 0.3426, 0.0635], ["Se", 0.6791, 0.0097, 0.0029], ["Se", 0.6776, 0.0094, 0.1234], ["N", 0.6553, 0.0381, 0.6903], ["O", 0.3072, 0.2705, 0.5604], ["La", 0.0008, 0.579, 0.2644], ["La", 0.0563, 0.3946, 0.3647], ["O", 0.7183, 0.3772, 0.8089], ["B", 0.9014, 0.5572, 0.7279], ["O", 0.0297, 0.649, 0.746], ["B", 0.7195, 0.344, 0.5213], ["N", 0.4608, 0.9471, 0.4458], ["O", 0.3554, 0.3671, 0.7283], ["O", 0.3621, 0.5767, 0.7155], ["La", 0.3102, 0.3012, 0.2664], ["N", 0.2645, 0.6011, 0.3221], ["B", 0.3379, 0.8218, 0.4589], ["N", 0.7743, 0.3291, 0.5677], ["La", 0.8298, 0.8964, 0.5812], ["N", 0.8653, 0.4231, 0.7116], ["B", 0.0812, 0.3144, 0.4801], ["O", 0.0667, 0.4797, 0.6655], ["B", 0.6704, 0.5219, 0.2402], ["B", 0.1959, 0.4408, 0.8075], ["O", 0.668, 0.9737, 0.8079], ["B", 0.0746, 0.8368, 0.6457], ["O", 0.3483, 0.1473, 0.8271], ["B", 0.4987, 0.6747, 0.4263], ["O", 0.1422, 0.3366, 0.4355], ["O", 0.3958, 0.0903, 0.5996], ["N", 0.8907, 0.2153, 0.6117], ["N", 0.1731, 0.1863, 0.897], ["O", 0.6514, 0.7257, 0.7047], ["N", 0.203, 0.7591, 0.2281], ["B", 0.9453, 0.5625, 0.3942], ["N", 0.207, 0.7797, 0.8028], ["O", 0.8874, 0.8719, 0.4385], ["La", 0.0623, 0.61, 0.4904], ["O", 0.5631, 0.6992, 0.4655], ["O", 0.8175, 0.0327, 0.4155], ["O", 0.6827, 0.9371, 0.533], ["B", 0.6912, 0.3365, 0.857], ["O", 0.3763, 0.7361, 0.8348], ["La", 0.421, 0.9798, 0.8212], ["B", 0.8365, 0.2664, 0.5846], ["N", 0.3838, 0.1896, 0.3333], ["La", 0.4755, 0.7296, 0.5574], ["La", 0.1233, 0.0843, 0.8164], ["O", 0.4277, 0.3704, 0.4878], ["La", 0.8978, 0.8577, 0.717], ["B", 0.9367, 0.1311, 0.6351], ["La", 0.6026, 0.4077, 0.7436], ["N", 0.6134, 0.8373, 0.6349], ["O", 0.2853, 0.6713, 0.6122], ["N", 0.4379, 0.6561, 0.3846], ["N", 0.8048, 0.5883, 0.2345], ["La", 0.5461, 0.727, 0.7805], ["N", 0.7325, 0.236, 0.8703], ["N", 0.8447, 0.0081, 0.6588], ["O", 0.0293, 0.1863, 0.5039], ["La", 0.1483, 0.4023, 0.5931], ["B", 0.4553, 0.0555, 0.4203], ["O", 0.2339, 0.7685, 0.4236], ["O", 0.0402, 0.9955, 0.5308], ["B", 0.5561, 0.0022, 0.7269], ["O", 0.9885, 0.3751, 0.2791], ["La", 0.2473, 0.6954, 0.7043], ["O", 0.623, 0.3732, 0.8871], ["O", 0.9504, 0.4614, 0.4198], ["O", 0.9352, 0.7838, 0.6333], ["La", 0.2761, 0.1799, 0.6508], ["N", 0.1664, 0.5375, 0.8064], ["B", 0.4753, 0.1639, 0.3529], ["O", 0.1282, 0.9498, 0.6734], ["B", 0.0164, 0.1077, 0.3351], ["La", 0.4198, 0.3548, 0.8742], ["La", 0.3234, 0.2904, 0.4137], ["La", 0.1094, 0.9017, 0.4099], ["B", 0.6356, 0.1256, 0.8914], ["O", 0.4552, 0.8713, 0.7388], ["N", 0.047, 0.2106, 0.3065], ["B", 0.2796, 0.0525, 0.3102], ["B", 0.6002, 0.722, 0.6595], ["O", 0.9333, 0.7572, 0.53], ["La", 0.7968, 0.2229, 0.783], ["La", 0.3953, 0.847, 0.3536], ["O", 0.814, 0.6037, 0.7191], ["B", 0.3348, 0.4553, 0.6974], ["O", 0.3192, 0.7488, 0.4998], ["La", 0.7473, 0.6453, 0.4776], ["O", 0.3517, 0.4913, 0.5401], ["B", 0.0403, 0.2115, 0.725], ["N", 0.2355, 0.348, 0.8056], ["O", 0.0637, 0.1615, 0.6221], ["O", 0.0463, 0.8541, 0.7799], ["O", 0.9353, 0.6601, 0.42], ["B", 0.2446, 0.6804, 0.8165], ["O", 0.6158, 0.2281, 0.5015], ["B", 0.6994, 0.9617, 0.6627], ["B", 0.7903, 0.9763, 0.806], ["O", 0.5296, 0.0167, 0.9021], ["O", 0.0629, 0.4039, 0.5053], ["B", 0.1717, 0.6825, 0.6053], ["B", 0.9756, 0.397, 0.6995], ["La", 0.7013, 0.0702, 0.4736], ["B", 0.0556, 0.3045, 0.2683], ["O", 0.3643, 0.096, 0.4325], ["B", 0.365, 0.3815, 0.53], ["O", 0.4383, 0.8967, 0.2677], ["La", 0.5935, 0.175, 0.6389], ["N", 0.1395, 0.7595, 0.6372], ["O", 0.0837, 0.1282, 0.7293], ["O", 0.3245, 0.4297, 0.3456], ["O", 0.9712, 0.5696, 0.3453], ["B", 0.0801, 0.1012, 0.4974], ["O", 0.5439, 0.5992, 0.6328], ["B", 0.3642, 0.4065, 0.7786], ["O", 0.1492, 0.3431, 0.2335], ["O", 0.6595, 0.663, 0.558], ["B", 0.8923, 0.9722, 0.4086], ["O", 0.1559, 0.8843, 0.4991], ["O", 0.6668, 0.492, 0.6067], ["N", 0.4924, 0.4871, 0.7985], ["La", 0.8854, 0.5524, 0.6248], ["B", 0.623, 0.5786, 0.5991], ["B", 0.3479, 0.5599, 0.3489], ["O", 0.0746, 0.5897, 0.5732], ["O", 0.2438, 0.9343, 0.3361], ["O", 0.9088, 0.0964, 0.8104], ["O", 0.5595, 0.1084, 0.7537], ["B", 0.3282, 0.8349, 0.2454], ["O", 0.7796, 0.4695, 0.5011], ["B", 0.0458, 0.8756, 0.5199], ["N", 0.232, 0.0677, 0.2653], ["O", 0.4275, 0.585, 0.8915], ["O", 0.4959, 0.2601, 0.6813], ["O", 0.2853, 0.4019, 0.6538], ["N", 0.5411, 0.1126, 0.3771], ["La", 0.3712, 0.1229, 0.5211], ["N", 0.988, 0.2902, 0.7221], ["O", 0.1661, 0.1135, 0.4624], ["N", 0.9962, 0.0176, 0.3691], ["B", 0.0902, 0.7641, 0.7794], ["O", 0.7885, 0.8586, 0.7928], ["O", 0.5468, 0.4577, 0.2495], ["H", 0.1616, 0.9843, 0.2478], ["H", 0.8349, 0.6413, 0.2027], ["H", 0.2412, 0.5552, 0.289], ["H", 0.1922, 0.7652, 0.1916], ["H", 0.4517, 0.629, 0.9228], ["H", 0.3967, 0.6388, 0.8716], ["H", 0.1174, 0.2314, 0.9045], ["H", 0.1586, 0.125, 0.9259]]}, "structure_after_r2scan": {"lattice_angstrom": [[11.424, 0.0, 0.0], [-5.712, 9.894, 0.0], [0.0, 0.0, 27.627]], "sites_fractional": [["W", 0.1829, 0.7051, 0.0646], ["Se", 0.8489, 0.3713, 0.0037], ["Se", 0.8485, 0.3719, 0.1252], ["W", 0.3496, 0.0385, 0.0643], ["Se", 0.0154, 0.7047, 0.0041], ["Se", 0.0136, 0.7041, 0.1241], ["W", 0.1812, 0.2043, 0.0646], ["Se", 0.8489, 0.8722, 0.0039], ["Se", 0.8485, 0.8712, 0.1251], ["W", 0.3477, 0.538, 0.0648], ["Se", 0.0143, 0.2052, 0.0045], ["Se", 0.0148, 0.2047, 0.1253], ["W", 0.516, 0.8732, 0.0644], ["Se", 0.1818, 0.5383, 0.004], ["Se", 0.1819, 0.5386, 0.1254], ["W", 0.5153, 0.3714, 0.0643], ["Se", 0.1824, 0.0376, 0.0044], ["Se", 0.1823, 0.0378, 0.125], ["W", 0.6827, 0.7047, 0.0644], ["Se", 0.3479, 0.3713, 0.0041], ["Se", 0.3483, 0.3708, 0.125], ["W", 0.8482, 0.0382, 0.0648], ["Se", 0.5158, 0.7057, 0.005], ["Se", 0.5157, 0.7056, 0.1248], ["W", 0.6823, 0.2051, 0.0644], ["Se", 0.349, 0.8717, 0.0036], ["Se", 0.3504, 0.873, 0.1246], ["W", 0.8472, 0.537, 0.0641], ["Se", 0.5158, 0.2053, 0.0037], ["Se", 0.5156, 0.2052, 0.125], ["W", 0.0149, 0.8719, 0.0644], ["Se", 0.6815, 0.5379, 0.0034], ["Se", 0.6809, 0.5375, 0.1243], ["W", 0.0155, 0.3722, 0.0649], ["Se", 0.6829, 0.0389, 0.0039], ["Se", 0.682, 0.0388, 0.1252], ["N", 0.6321, 0.014, 0.6809], ["O", 0.3047, 0.2542, 0.5598], ["La", 0.9975, 0.5466, 0.2715], ["La", 0.0093, 0.3166, 0.3703], ["O", 0.7057, 0.395, 0.8004], ["B", 0.9039, 0.5576, 0.7249], ["O", 0.0269, 0.6388, 0.7488], ["B", 0.7251, 0.3304, 0.514], ["N", 0.4718, 0.9285, 0.4409], ["O", 0.3346, 0.364, 0.7276], ["O", 0.3644, 0.5809, 0.7115], ["La", 0.3033, 0.2849, 0.2645], ["N", 0.2323, 0.5729, 0.3233], ["B", 0.3494, 0.8095, 0.4576], ["N", 0.8214, 0.3569, 0.5527], ["La", 0.8374, 0.8839, 0.5837], ["N", 0.8651, 0.4242, 0.7071], ["B", 0.0926, 0.2995, 0.4821], ["O", 0.0682, 0.478, 0.6631], ["B", 0.6709, 0.5015, 0.2425], ["B", 0.1936, 0.4433, 0.8085], ["O", 0.6657, 0.9875, 0.8091], ["B", 0.0837, 0.838, 0.6456], ["O", 0.3264, 0.1372, 0.8296], ["B", 0.4821, 0.6415, 0.4232], ["O", 0.1453, 0.316, 0.4365], ["O", 0.4166, 0.104, 0.6016], ["N", 0.8714, 0.2123, 0.6132], ["N", 0.1535, 0.1894, 0.899], ["O", 0.6499, 0.709, 0.7134], ["N", 0.1848, 0.7351, 0.2284], ["B", 0.9404, 0.5459, 0.3961], ["N", 0.2077, 0.7855, 0.8016], ["O", 0.9024, 0.8979, 0.4368], ["La", 0.078, 0.5998, 0.4896], ["O", 0.5631, 0.6766, 0.4587], ["O", 0.8702, 0.0851, 0.41], ["O", 0.6868, 0.9067, 0.5305], ["B", 0.6788, 0.3597, 0.8488], ["O", 0.3775, 0.7506, 0.8385], ["La", 0.4202, 0.9899, 0.8183], ["B", 0.8452, 0.273, 0.5788], ["N", 0.3875, 0.1745, 0.3308], ["La", 0.4793, 0.71, 0.5594], ["La", 0.1022, 0.0756, 0.8189], ["O", 0.425, 0.3534, 0.4871], ["La", 0.901, 0.8604, 0.717], ["B", 0.9238, 0.1293, 0.6343], ["La", 0.6011, 0.4528, 0.7345], ["N", 0.6191, 0.8039, 0.637], ["O", 0.3013, 0.6783, 0.6136], ["N", 0.4072, 0.6148, 0.3845], ["N", 0.8059, 0.5686, 0.2388], ["La", 0.5447, 0.7367, 0.7846], ["N", 0.7132, 0.2552, 0.8637], ["N", 0.8362, 0.0008, 0.6558], ["O", 0.0414, 0.1733, 0.5075], ["La", 0.1466, 0.3954, 0.5929], ["B", 0.4641, 0.0384, 0.4174], ["O", 0.2391, 0.7591, 0.4245], ["O", 0.0491, 0.9783, 0.5342], ["B", 0.5494, 0.9916, 0.7219], ["O", 0.968, 0.3337, 0.2832], ["La", 0.2478, 0.6951, 0.7059], ["O", 0.6174, 0.4031, 0.8797], ["O", 0.9636, 0.4522, 0.4201], ["O", 0.9458, 0.785, 0.6316], ["La", 0.2822, 0.1807, 0.6493], ["N", 0.1788, 0.5494, 0.8054], ["B", 0.4796, 0.1479, 0.3497], ["O", 0.1341, 0.9502, 0.6739], ["B", 0.0386, 0.096, 0.3287], ["La", 0.4015, 0.3542, 0.8711], ["La", 0.3209, 0.2717, 0.4128], ["La", 0.1199, 0.8937, 0.4137], ["B", 0.6243, 0.1497, 0.8891], ["O", 0.4546, 0.8661, 0.7411], ["N", 0.0358, 0.1673, 0.2926], ["B", 0.2784, 0.0371, 0.3104], ["B", 0.6121, 0.6979, 0.6651], ["O", 0.942, 0.7387, 0.5296], ["La", 0.7881, 0.2366, 0.7804], ["La", 0.3833, 0.8191, 0.3522], ["O", 0.8306, 0.6164, 0.7114], ["B", 0.3318, 0.4571, 0.6947], ["O", 0.3334, 0.7376, 0.4985], ["La", 0.7492, 0.6347, 0.4793], ["O", 0.3577, 0.4783, 0.5411], ["B", 0.0295, 0.2057, 0.7268], ["N", 0.2207, 0.3411, 0.806], ["O", 0.0534, 0.1634, 0.6221], ["O", 0.0339, 0.8433, 0.7805], ["O", 0.942, 0.6496, 0.423], ["B", 0.2489, 0.6908, 0.8174], ["O", 0.6283, 0.1969, 0.5032], ["B", 0.6885, 0.9397, 0.6593], ["B", 0.791, 0.9967, 0.8071], ["O", 0.5234, 0.0415, 0.9038], ["O", 0.0817, 0.3952, 0.5059], ["B", 0.1891, 0.6895, 0.6051], ["B", 0.974, 0.3948, 0.6967], ["La", 0.7059, 0.0442, 0.4735], ["B", 0.0489, 0.2829, 0.2663], ["O", 0.3716, 0.0756, 0.432], ["B", 0.3653, 0.3659, 0.5297], ["O", 0.424, 0.8576, 0.2652], ["La", 0.6104, 0.1979, 0.6457], ["N", 0.1505, 0.7627, 0.6366], ["O", 0.0656, 0.1168, 0.7318], ["O", 0.2845, 0.3924, 0.3434], ["O", 0.9279, 0.5358, 0.347], ["B", 0.0928, 0.0878, 0.502], ["O", 0.5816, 0.5715, 0.6446], ["B", 0.3475, 0.406, 0.7773], ["O", 0.1527, 0.3508, 0.2353], ["O", 0.6633, 0.6387, 0.5629], ["B", 0.9318, 0.0061, 0.408], ["O", 0.1694, 0.8714, 0.503], ["O", 0.6729, 0.4557, 0.6031], ["N", 0.4753, 0.4936, 0.7967], ["La", 0.9042, 0.5554, 0.6211], ["B", 0.6361, 0.5508, 0.6021], ["B", 0.3093, 0.5236, 0.3497], ["O", 0.0967, 0.5964, 0.5719], ["O", 0.2425, 0.9203, 0.3373], ["O", 0.9056, 0.1191, 0.8138], ["O", 0.5605, 0.1053, 0.7458], ["B", 0.3126, 0.8054, 0.2436], ["O", 0.7373, 0.4381, 0.4885], ["B", 0.0566, 0.8593, 0.5227], ["N", 0.2252, 0.0503, 0.2663], ["O", 0.3999, 0.5782, 0.8958], ["O", 0.4909, 0.2696, 0.6852], ["O", 0.2986, 0.4087, 0.6492], ["N", 0.544, 0.0941, 0.373], ["La", 0.3841, 0.1136, 0.5224], ["N", 0.9819, 0.2878, 0.7205], ["O", 0.1804, 0.1007, 0.4673], ["N", 0.0459, 0.0472, 0.3722], ["B", 0.0851, 0.7589, 0.7794], ["O", 0.7981, 0.8837, 0.7928], ["O", 0.5452, 0.4341, 0.2481], ["H", 0.1486, 0.9649, 0.2517], ["H", 0.8422, 0.646, 0.2146], ["H", 0.2105, 0.5246, 0.2905], ["H", 0.1577, 0.7692, 0.199], ["H", 0.4379, 0.63, 0.9249], ["H", 0.3809, 0.6391, 0.8748], ["H", 0.0936, 0.2317, 0.9025], ["H", 0.1341, 0.1296, 0.9286]]}, "definitions": "The barrier for holes is the channel's valence edge less the insulator's, and that for electrons is the insulator's conduction edge less the channel's. By our own rule, the glass's valence edge passes over one filled level for every 20 anions, which in oxides usually puts it 0.2 to 0.7 eV under the highest, and with nitrogen can put it further. Its conduction edge passes over up to as many empty levels that are spread over fewer than ten atoms.", "run_times": ["r²SCAN and HSE06 on the channel in our DFT code, 2 runs (3 to 12 atoms): 24 to 45 s each on 16 vCPUs (AMD EPYC, Intel Xeon).", "melt, quench and vibrations of the glass with PET-MAD, 6 runs (115 atoms): 1,435 to 3,580 s each on 4 vCPUs (AMD EPYC, Intel Xeon).", "r²SCAN relaxation of the glass in our DFT code, 6 runs (115 atoms): 233 to 1,239 s each on 16 vCPUs (AMD EPYC, Intel Xeon).", "levels of the glass in our DFT code, once with HSE06 and twice with dielectric-dependent PBE0, 6 runs (115 atoms): 185 to 329 s each on 16 vCPUs (AMD EPYC).", "melt and quench of the film with PET-MAD, 16 runs (150 atoms): 1,401 to 4,315 s each on 4 vCPUs (AMD EPYC, Intel Xeon).", "relaxation of the sheet on the film with PET-MAD and D3, 16 runs (186 atoms): 376 to 852 s each on 4 vCPUs (AMD EPYC, Intel Xeon).", "r²SCAN+rVV10 relaxation of the stack in our DFT code, 16 runs (186 atoms): 89 to 483 s each on 16 vCPUs (AMD EPYC, Intel Xeon)."]}